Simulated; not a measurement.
{"formula": "CaIr3Si2", "space_group": "P6/mmm", "property": "orbital make-up of the electronic states", "method": {"name": "r²SCAN, with Löwdin's projections of the states", "program": "our DFT code", "known_error": "In our tests on 61 crystals, our DFT code and VASP agreed within 0.05 eV on a centre and 1 point on a share nine times in ten, but another choice of orbitals often changes a share by 10 to 60% of itself, and typically moves a centre by 0.1 eV, or by 0.3 for an early metal's d and 0.7 for a metal's p."}, "notes": ["Our DFT code projects the states on free atoms' orbitals, made orthogonal by Löwdin's method, and our own script averages over energy, so counts and shares are approximate.", "A shell's centre is the mean energy of the middle 80% of its filled states, over all its element's atoms, and its marks are the means around their 10% and 90% points. Its count includes its share of the bonds, so a formally empty shell has one too.", "Energies are from the Fermi level, and states are counted down to −12 eV, or −17 for Si 3p. A shell may have gaps between its marks, so its centre is a mean and needn't be a level. Weight in a distant band can pull a mark far out, and the centre too.", "Densities of states are of both spins, and are converged to about 5%, except beside narrow peaks and in dips. Those at the Fermi level are averaged over about 0.1 eV, so beside a steep edge they take in its tail.", "The rest of the states lies in shells that aren't named, such as most elements' outer s, or in no orbital, as between the atoms. Most metals' empty p shells aren't projected on, so their neighbours' counts and shares take in part of that weight.", "The empty d shell of Ca is projected on for the shares, and not for the counts.", "The d shell of Ca is wide enough to take in part of the neighbours' states, so its weight at the Fermi level can be too high.", "These states are calculated without spin–orbit coupling, which would split Ir 5d."], "structure": {"cell": {"a": 5.59, "c": 3.61}, "sites": [["Ca", "1a", 0, 0, 0], ["Ir", "3g", 0.5, 0, 0.5], ["Si", "2c", "1/3", "2/3", 0]], "relaxed_in": "r²SCAN", "starting_structure": "a calculated one from the Alexandria database"}, "values": {"filled_shells": {"Ir 5d": {"electrons_per_atom": 8.2, "centre_eV": -3.12, "lower_mark_eV": -6.2, "upper_mark_eV": -1.0}, "Si 3p": {"electrons_per_atom": 2.8, "centre_eV": -4.72, "lower_mark_eV": -7.5, "upper_mark_eV": -1.3}}, "states_at_the_fermi_level_per_eV_per_atom": 0.32, "mean_states_per_eV_per_atom_in_ranges_from_the_fermi_level": {"−1.5 to 0 eV": 0.7, "−0.3 to 0 eV": 0.31, "0 to 0.3 eV": 0.33, "0 to 1.5 eV": 0.25}, "shares_at_the_fermi_level_percent": {"Ir 5d": 53, "Si 3p": 19, "Ca 3d": 8, "the rest": 20}, "states_at_the_fermi_level_per_eV_per_atom_of_its_element": {"Ca 3d": 0.15, "Ir 5d": 0.34, "Si 3p": 0.19}}, "ground_state": {"method": "r²SCAN", "program": "our DFT code", "energy_above_hull_meV_per_atom": 62, "magnetic_order": "none"}, "notes_on_the_results": {"notes": ["Within 1.5 eV of the Fermi level the density of states, per eV and atom and averaged over about 0.1 eV, is highest (1.14) at the lower end of that range. Within 1.5 eV of the Fermi level it is lowest (0.18) at +1.40 eV."]}, "run_times": {"this_property": ["Our DFT code, r²SCAN single point with density of states, 2 runs (6 atoms, 640 k-points, 3,528-point k-mesh for the density of states): 22 to 27 s each on 4 vCPUs (AMD EPYC).", "Of these, the runs added for the analysis of the shells (methods run: r²SCAN) used 1.8 vCPU-minutes.", "Of these, the runs added for the analysis of the Fermi level (methods run: r²SCAN) used 88 vCPU-seconds.", "A calculation may also rest on runs that weren't added for it."]}}